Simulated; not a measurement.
{"formula": "C4H6Ag2Mo4N6O13", "space_group": "P-1", "property": "effective masses", "method": {"name": "r²SCAN+rVV10 without spin–orbit coupling or phonons, as the bare bands' conductivity masses, averaged over each edge's carriers at 300 K", "program": "The DFT code and BoltzTraP2 26.3.1"}, "notes": ["A carrier's mass is the harmonic mean over directions.", "The distance to the next band is the least at one k-point, among the states within 0.1 eV of the edge.", "A density-of-states mass gives the effective density of states at 300 K, and can lie under the conductivity mass where a band isn't parabolic.", "Values are capped at 50 mₑ. A heavier mass is only rough, and the interpolation's noise can make it far too light.", "Coordinates of k are in the reciprocal axes of the conventional cell.", "The remaining notes are on the crystal's structure and ground state.", "r²SCAN+rVV10 puts Cu's and Ag's filled d levels too high, so such a compound's gap is typically 0.8 to 1.5 eV too narrow, and can close."], "caution": "Some of these results are doubtful; see the notes after them.", "structure": {"cell": {"a": 7.753, "b": 9.885, "c": 11.444, "alpha": 106.45, "beta": 101.5, "gamma": 101.08}, "sites": [["Ag", "2i", 0.21, 0.0364, 0.4816], ["Ag", "2i", 0.2791, 0.9854, 0.0274], ["Mo", "2i", 0.0217, 0.3775, 0.7382], ["Mo", "2i", 0.2084, 0.3609, 0.0794], ["Mo", "2i", 0.3786, 0.6222, 0.98], ["Mo", "2i", 0.4247, 0.4335, 0.6843], ["C", "2i", 0.0266, 0.2399, 0.3563], ["C", "2i", 0.0662, 0.9834, 0.7625], ["C", "2i", 0.3767, 0.8213, 0.5951], ["C", "2i", 0.5013, 0.041, 0.7174], ["O", "2i", 0.0527, 0.5743, 0.391], ["O", "2i", 0.0785, 0.4749, 0.1535], ["O", "2i", 0.0791, 0.1857, 0.0363], ["O", "2i", 0.1279, 0.7836, 0.2827], ["O", "2i", 0.1806, 0.413, 0.9327], ["O", "2i", 0.2147, 0.2991, 0.691], ["O", "2i", 0.254, 0.7319, 0.0441], ["O", "2i", 0.2753, 0.574, 0.806], ["O", "2i", 0.3372, 0.4849, 0.56], ["O", "2i", 0.3734, 0.3847, 0.2351], ["O", "2i", 0.4086, 0.257, 0.0028], ["O", "2i", 0.4582, 0.5428, 0.1105], ["O", "2i", 0.4635, 0.6932, 0.3704], ["N", "2i", 0.0516, 0.1078, 0.3487], ["N", "2i", 0.1001, 0.7729, 0.7458], ["N", "2i", 0.1618, 0.9145, 0.8224], ["N", "2i", 0.3753, 0.9596, 0.6067], ["N", "2i", 0.4217, 0.04, 0.2259], ["N", "2i", 0.5026, 0.1789, 0.3053], ["H", "2i", 0.0807, 0.0992, 0.7988], ["H", "2i", 0.0962, 0.3426, 0.4312], ["H", "2i", 0.1589, 0.694, 0.7671], ["H", "2i", 0.2939, 0.7236, 0.519], ["H", "2i", 0.4597, 0.2646, 0.2842], ["H", "2i", 0.4618, 0.8416, 0.2465]], "relaxed_in": "r²SCAN+rVV10", "starting_structure": "a measured one from the Crystallography Open Database"}, "values": {"electron_mass_mₑ": 31, "electron_masses_by_direction_mₑ": {"at 2° from a": 11, "at 8° from the normal to the ab plane": "over 50", "at 12° from the normal to the ac plane": "over 50"}, "electron_mass_within_layers_mₑ": 21, "electron_density_of_states_mass_mₑ": 11, "effective_density_of_conduction_states_at_300_K_per_cm3": 9.7e+20, "conduction_bottom_at": "zone-boundary point k = (0, 0.5, 0)", "distance_to_the_next_conduction_band_eV": 0.41, "hole_mass_mₑ": 5.4, "hole_masses_by_direction_mₑ": {"along [101]": 1.9, "at 25° from the normal to the ac plane": "over 50", "at 29° from [110]": "over 50"}, "hole_mass_within_layers_mₑ": 3.7, "hole_density_of_states_mass_mₑ": 8.2, "effective_density_of_valence_states_at_300_K_per_cm3": 5.9e+20, "valence_top_at": "zone-boundary point k = (0.5, 0, −0.5)", "distance_to_the_next_valence_band_eV": 0.11}, "ground_state": {"method": "r²SCAN+rVV10", "program": "dft", "energy_above_hull_meV_per_atom": 154, "magnetic_order": "none"}, "notes_on_the_results": {"notes": ["Electrons, whose edge lies at the zone-boundary point k = (0, 0.5, 0): 11.2 mₑ at 2° from a, 140 at 8° from the normal to the ab plane and 670 at 12° from the normal to the ac plane, with a harmonic mean of 30.7. Within the layers the mass runs from 11.2 mₑ at 2° from a to 150 at 13° from c, with a harmonic mean of 20.8, or 18.3 with the heavier counted as 50. Their density-of-states mass, with all bands and valleys, is 11.4 mₑ. At the edge's own wavevector, the next band lies 0.50 eV higher. Among the states within 0.1 eV of the edge, that vertical distance falls to about 0.41 eV.", "Holes, whose edge lies at the zone-boundary point k = (0.5, 0, −0.5): 1.89 mₑ along [101], 51 at 25° from the normal to the ac plane and 310 at 29° from [110], with a harmonic mean of 5.44. Within the layers the mass runs from 1.89 mₑ along [101] to 160 at 22° from [10−1], with a harmonic mean of 3.74, or 3.65 with the heavier counted as 50. Their density-of-states mass, with all bands and valleys, is 8.22 mₑ. At the edge's own wavevector, the next band lies 0.35 eV lower. Among the states within 0.1 eV of the edge, that vertical distance falls to about 0.11 eV.", "HSE06 puts the valence top at zone-boundary point k = (0, 0.5, 0), so the holes' masses may differ from these."], "on_the_method": {"known_error": "We have no test on bands as narrow as its electrons' and holes', whose masses depend strongly on the functional, and whose real carriers often hop as small polarons."}}, "run_times": {"this_property": ["r²SCAN+rVV10 single point with band energies, 5 runs (70 atoms, 12 k-points): from 37 s (bands at 42 k-points) to 3.7 min (bands at 320 k-points) on 16 vCPUs, summing to 11 min.", "BoltzTraP2, band interpolation and Boltzmann transport (70 atoms, 5 bands, 566 irreducible k-points): 3 s on 4 vCPUs (Intel Xeon).", "Together these used 3.0 vCPU-hours."]}}